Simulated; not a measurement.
{"material": "amorphous SiO₂/largely crystalline HfO₂ with an oxide layer of 75% Po and 25% Ga", "family": "dipole layers between amorphous silica and largely crystalline hafnia", "design": {"dopant": "Po", "codopant": "Ga", "share": 25}, "added_cations_1e14_per_cm2": {"Ga": 1.81, "Po": 5.44}, "method": "Learned potentials made this structure. NEP89 quenched the two films, and PET-MAD relaxed them, and then, with every mass set to 25 u, melted the middle of the stack at 5000 K, held it at 3200 K for 4.5 ps, cooled it to 1400 K in 9 ps and then to 100 K, and relaxed it. r²SCAN at 500 eV (PAW, Γ point, dipole correction) then relaxed it for up to 12 steps, towards 0.12 eV/Å. Atoms tagged 0 stayed where the potentials put them, and those tagged 2 moved as one body. The undoped stacks' and crystalline oxides' values were calculated beforehand in the DFT code, with the same PAW files. A threshold shift is the vacuum step of a blank, which is the same stack with a layer of HfO₂, less this stack's.", "check_against_measurements": "This method missed its check: for six elements, differences between mean shifts were 0.32 V off, where 0.25 was allowed and predicting no change gives 0.44. That supports a large change's direction, and not its size. The other quantities are unchecked. No measured shift was compared for Ga. No measured shift was compared for Po.", "limits": "There is no silicon channel, gate metal or fixed charge, and the layer was put at the interface by hand. The potentials have no explicit long-range electrostatics. PET-MAD's energies favour large dipoles more than r²SCAN's do, so it probably exaggerates differences between layers. The slab's free faces can set its gap. The melt's height is fixed by an assumed volume for each oxide, which the added thickness mostly repeats.", "note": "This is one small glass. Its step scatters from glass to glass by 0.6 to 1.2 V, depending on the layer, so only the mean of many is a prediction. A state's shares are as the DFT code divides it among the atoms, and another division would give other shares.", "zero_of_the_shifts": "The blank only adds HfO₂ to HfO₂, which should shift nothing, yet its vacuum step lies 0.26 ± 0.05 V from that of the stack with no layer, for an unknown cause. So the zero of these shifts is unsure by about that much, and those from the blank were mostly more negative than the measured ones.", "threshold_shift_of_all_cells_V": {"mean": -0.705, "standard_error": 0.066, "cells": 123, "mean_from_the_stack_with_no_layer": -0.446}, "r2SCAN": {"vacuum_step_hafnia_less_silica_eV": -1.777, "slab_gap_eV": 2.98, "highest_filled_state_shares": {"O": 0.88, "Si": 0.0, "Hf": 0.02, "Po": 0.09, "Ga": 0.01}, "lowest_empty_state_shares": {"O": 0.5, "Si": 0.0, "Hf": 0.04, "Po": 0.45, "Ga": 0.01}, "threshold_shift_V": 0.5, "largest_force_left_eV_per_angstrom": 0.071, "dopants": {"Ga": {"effective_coordination_number": 3.93, "oxygen_bond_angstrom": 1.842, "share_of_its_oxygens_on_Si": 0.29, "share_of_its_oxygens_on_Hf": 0.29}, "Po": {"effective_coordination_number": 4.35, "oxygen_bond_angstrom": 2.133, "share_of_its_oxygens_on_Si": 0.18, "share_of_its_oxygens_on_Hf": 0.64}}, "Si_O_Si_bridges": 44, "oxygens_on_one_Si": 8, "O_O_bonds": 0}, "structure_from_the_learned_potentials": {"cell_angstrom": [10.5, 10.5, 29.0], "elements": "O O O O O O Si O Si Si Si O O O O O Si Si Si O O O O O O Si Si Si O O O Si O O O O Si O O O O Si O O O O Si Si O O Si Si O O Si O O O O O Si Si Si Si O O O Si O O O Si O O Hf O O Hf Hf Hf O O O Hf O O O O Hf O O O Hf O O Hf O O O O Hf O Hf O O Hf O O O O O O Hf Hf Hf O Hf Hf O O O Hf Hf O Hf O O O Hf O Hf O O O O O O O O Hf Hf O O Hf O O Po O O O Po Po O Ga O Po Ga O Po O O O O O Po O O", "tags": "01000110010010111010110110011101111010000110111101110000110000011010101022221112112112212212212122211122122221112211111112221112121121212122221111111111111111111111111", "positions_angstrom": [[2.609, 7.785, 8.059], [6.004, 8.424, 11.796], [5.663, 5.964, 8.276], [4.306, 8.141, 6.111], [8.296, 1.01, 5.948], [6.744, 0.198, 12.866], [0.158, 0.604, 12.069], [8.242, 5.737, 7.271], [5.286, 4.387, 8.21], [9.226, 3.073, 11.301], [10.488, 8.053, 6.225], [6.395, 3.799, 7.2], [3.17, 3.188, 11.212], [2.153, 3.563, 5.491], [5.283, 3.737, 9.673], [1.454, 9.791, 8.968], [2.062, 4.315, 11.504], [8.825, 5.439, 5.785], [1.285, 8.196, 8.84], [3.838, 4.085, 7.548], [4.256, 1.353, 9.479], [2.762, 5.8, 11.539], [0.274, 1.742, 5.781], [7.884, 2.234, 11.561], [8.327, 7.352, 12.016], [6.728, 1.001, 6.278], [0.624, 3.317, 6.025], [2.65, 9.612, 12.959], [7.437, 7.093, 9.639], [10.16, 0.132, 10.589], [6.477, 1.127, 7.906], [5.498, 0.425, 8.977], [1.361, 4.118, 12.908], [6.473, 0.268, 10.268], [1.917, 9.126, 14.301], [6.797, 8.0, 7.295], [0.511, 3.306, 9.132], [1.538, 8.068, 5.707], [9.853, 0.628, 7.975], [2.889, 5.972, 6.036], [6.051, 10.086, 5.854], [1.794, 7.116, 11.6], [1.241, 1.862, 9.285], [4.785, 4.361, 5.131], [2.706, 8.386, 11.901], [1.178, 4.369, 10.136], [4.463, 2.605, 10.496], [0.406, 0.478, 9.199], [9.567, 6.902, 5.487], [9.486, 3.124, 9.689], [5.764, 9.412, 13.096], [6.923, 7.195, 11.208], [9.976, 4.324, 5.455], [4.895, 9.647, 8.175], [7.15, 6.618, 8.088], [6.222, 2.207, 5.294], [0.652, 6.92, 12.724], [1.063, 7.38, 10.188], [7.487, 4.775, 5.022], [0.604, 3.731, 7.579], [3.409, 4.463, 6.014], [5.507, 8.925, 6.857], [6.265, 3.812, 5.58], [6.677, 1.18, 11.606], [4.222, 9.992, 13.114], [0.049, 7.833, 7.877], [0.564, 6.887, 16.717], [2.859, 7.511, 6.475], [6.085, 5.859, 11.579], [9.984, 9.557, 5.876], [1.474, 9.743, 17.981], [9.77, 0.587, 6.368], [8.904, 3.57, 21.964], [1.911, 8.821, 21.971], [7.155, 10.234, 22.45], [3.655, 1.175, 23.978], [0.188, 2.332, 19.473], [5.084, 7.744, 15.912], [1.954, 3.284, 19.846], [5.406, 2.322, 23.552], [10.437, 7.664, 19.583], [5.278, 0.984, 18.962], [3.66, 8.866, 23.929], [7.042, 5.991, 18.511], [7.538, 5.63, 16.538], [1.908, 6.099, 22.162], [7.157, 6.425, 23.974], [8.033, 1.138, 15.604], [7.156, 4.984, 22.448], [1.907, 3.571, 21.967], [4.823, 3.841, 18.212], [5.409, 3.568, 21.965], [3.656, 10.234, 22.453], [7.097, 4.763, 20.168], [8.906, 8.818, 21.968], [0.452, 6.025, 18.515], [0.158, 6.425, 23.976], [5.405, 0.847, 22.164], [7.157, 1.176, 23.974], [5.208, 6.267, 17.288], [1.34, 8.579, 16.113], [8.97, 10.464, 18.359], [8.905, 2.322, 23.549], [3.658, 3.616, 23.923], [3.473, 2.114, 20.326], [1.909, 7.57, 23.554], [1.907, 0.848, 22.163], [0.156, 1.176, 23.976], [3.658, 6.423, 23.974], [2.039, 4.664, 18.289], [2.434, 2.001, 17.779], [4.653, 6.515, 14.38], [0.156, 10.235, 22.452], [3.657, 4.984, 22.448], [8.963, 9.074, 19.844], [0.195, 10.073, 20.396], [5.269, 2.856, 19.961], [3.811, 5.789, 18.73], [2.344, 7.113, 19.034], [3.672, 9.517, 20.088], [3.34, 8.402, 16.408], [5.407, 7.571, 23.55], [1.907, 2.321, 23.552], [0.156, 8.867, 23.927], [5.612, 8.81, 19.744], [3.687, 4.689, 20.384], [7.296, 2.256, 19.696], [8.906, 0.846, 22.161], [1.726, 8.841, 19.844], [5.405, 8.819, 21.965], [3.98, 3.21, 16.413], [7.164, 9.92, 20.392], [5.407, 6.096, 22.159], [7.279, 4.947, 13.777], [7.154, 8.867, 23.924], [0.29, 4.735, 20.338], [7.157, 3.618, 23.926], [9.059, 5.246, 18.557], [0.154, 3.618, 23.923], [0.156, 4.986, 22.449], [8.907, 7.571, 23.553], [8.907, 6.098, 22.162], [0.42, 1.821, 15.256], [8.942, 3.549, 19.712], [10.337, 9.913, 16.06], [5.566, 9.155, 17.679], [7.793, 3.914, 15.557], [9.73, 10.402, 13.161], [6.098, 8.805, 14.553], [2.475, 3.82, 15.427], [3.924, 0.151, 17.694], [0.437, 1.191, 17.469], [5.449, 3.84, 15.23], [9.548, 0.528, 14.813], [4.663, 1.341, 16.215], [5.239, 4.969, 13.284], [0.921, 3.475, 14.559], [9.758, 4.341, 14.818], [9.34, 6.06, 13.201], [10.39, 2.222, 12.066], [5.374, 2.148, 11.752], [8.765, 2.742, 17.679], [1.752, 0.328, 12.31], [9.206, 4.62, 11.777], [7.439, 1.121, 17.664], [7.616, 7.785, 18.999], [5.278, 6.876, 19.668]]}, "structure_after_r2SCAN": {"cell_angstrom": [10.5, 10.5, 29.0], "elements": "O O O O O O Si O Si Si Si O O O O O Si Si Si O O O O O O Si Si Si O O O Si O O O O Si O O O O Si O O O O Si Si O O Si Si O O Si O O O O O Si Si Si Si O O O Si O O O Si O O Hf O O Hf Hf Hf O O O Hf O O O O Hf O O O Hf O O Hf O O O O Hf O Hf O O Hf O O O O O O Hf Hf Hf O Hf Hf O O O Hf Hf O Hf O O O Hf O Hf O O O O O O O O Hf Hf O O Hf O O Po O O O Po Po O Ga O Po Ga O Po O O O O O Po O O", "tags": "01000110010010111010110110011101111010000110111101110000110000011010101022221112112112212212212122211122122221112211111112221112121121212122221111111111111111111111111", "positions_angstrom": [[2.609, 7.785, 8.059], [6.216, 8.347, 11.773], [5.663, 5.964, 8.276], [4.306, 8.141, 6.111], [8.296, 1.01, 5.948], [6.918, 0.163, 12.836], [0.351, 0.538, 12.062], [8.242, 5.737, 7.271], [5.286, 4.387, 8.21], [9.393, 2.982, 11.312], [10.488, 8.053, 6.225], [6.395, 3.799, 7.2], [3.301, 3.16, 11.317], [2.153, 3.563, 5.491], [5.309, 3.73, 9.672], [1.477, 9.775, 8.923], [2.194, 4.314, 11.485], [8.825, 5.439, 5.785], [1.287, 8.185, 8.831], [3.838, 4.085, 7.548], [4.308, 1.32, 9.545], [2.88, 5.793, 11.454], [0.274, 1.742, 5.781], [8.044, 2.166, 11.586], [8.516, 7.204, 12.038], [6.728, 1.001, 6.278], [0.624, 3.317, 6.025], [2.873, 9.537, 12.878], [7.517, 7.016, 9.639], [10.282, 0.136, 10.591], [6.477, 1.127, 7.906], [5.531, 0.402, 8.984], [1.464, 4.182, 12.896], [6.548, 0.239, 10.249], [2.199, 8.974, 14.221], [6.797, 8.0, 7.295], [0.616, 3.262, 9.11], [1.538, 8.068, 5.707], [9.853, 0.628, 7.975], [2.889, 5.972, 6.036], [6.051, 10.086, 5.854], [1.927, 7.112, 11.536], [1.351, 1.821, 9.206], [4.785, 4.361, 5.131], [2.881, 8.374, 11.755], [1.319, 4.3, 10.115], [4.56, 2.582, 10.528], [0.454, 0.473, 9.156], [9.567, 6.902, 5.487], [9.619, 3.021, 9.702], [5.993, 9.34, 13.051], [7.103, 7.078, 11.232], [9.976, 4.324, 5.455], [4.895, 9.647, 8.175], [7.15, 6.618, 8.088], [6.222, 2.207, 5.294], [0.836, 6.932, 12.712], [1.09, 7.367, 10.181], [7.487, 4.775, 5.022], [0.604, 3.731, 7.579], [3.409, 4.463, 6.014], [5.507, 8.925, 6.857], [6.265, 3.812, 5.58], [6.812, 1.142, 11.579], [4.443, 9.893, 13.08], [0.049, 7.833, 7.877], [1.086, 6.705, 16.671], [2.859, 7.511, 6.475], [6.264, 5.755, 11.652], [9.984, 9.557, 5.876], [1.984, 9.571, 17.949], [9.77, 0.587, 6.368], [9.485, 3.315, 21.912], [2.492, 8.566, 21.919], [7.735, 9.979, 22.398], [4.235, 0.92, 23.927], [0.716, 2.106, 19.42], [5.487, 7.658, 15.872], [2.52, 3.056, 19.768], [5.987, 2.066, 23.5], [11.015, 7.434, 19.546], [5.828, 0.918, 18.82], [4.241, 8.611, 23.878], [7.595, 5.793, 18.459], [8.002, 5.336, 16.528], [2.488, 5.844, 22.11], [7.738, 6.17, 23.922], [8.415, 0.901, 15.673], [7.737, 4.729, 22.396], [2.488, 3.316, 21.915], [5.376, 3.682, 18.125], [5.99, 3.313, 21.914], [4.236, 9.978, 22.401], [7.67, 4.556, 20.116], [9.487, 8.564, 21.916], [1.027, 5.816, 18.448], [0.739, 6.17, 23.924], [5.986, 0.592, 22.112], [7.738, 0.921, 23.922], [5.707, 6.189, 17.234], [1.774, 8.438, 16.064], [9.571, 10.28, 18.387], [9.486, 2.067, 23.498], [4.238, 3.361, 23.872], [4.038, 1.901, 20.256], [2.489, 7.315, 23.502], [2.488, 0.593, 22.111], [0.737, 0.921, 23.925], [4.239, 6.168, 23.923], [2.642, 4.45, 18.166], [2.892, 1.829, 17.795], [4.955, 6.377, 14.426], [0.737, 9.98, 22.4], [4.238, 4.729, 22.396], [9.536, 8.832, 19.81], [0.77, 9.834, 20.353], [5.82, 2.7, 19.893], [4.39, 5.58, 18.668], [2.917, 6.907, 18.951], [4.246, 9.314, 20.043], [3.784, 8.434, 16.328], [5.988, 7.316, 23.498], [2.487, 2.066, 23.5], [0.736, 8.612, 23.876], [6.169, 8.561, 19.701], [4.257, 4.461, 20.32], [7.852, 2.055, 19.699], [9.487, 0.59, 22.11], [2.296, 8.618, 19.795], [5.986, 8.564, 21.913], [4.26, 3.005, 16.409], [7.723, 9.694, 20.32], [5.988, 5.841, 22.108], [7.537, 4.797, 13.811], [7.735, 8.612, 23.872], [0.892, 4.507, 20.256], [7.737, 3.363, 23.874], [9.624, 5.066, 18.518], [0.734, 3.363, 23.871], [0.737, 4.731, 22.397], [9.488, 7.316, 23.501], [9.488, 5.843, 22.11], [0.771, 1.667, 15.256], [9.492, 3.361, 19.657], [10.747, 9.728, 16.066], [6.029, 9.006, 17.668], [8.107, 3.664, 15.486], [9.967, 10.29, 13.161], [6.418, 8.718, 14.481], [2.828, 3.587, 15.273], [4.404, -0.002, 17.701], [0.87, 0.98, 17.485], [5.734, 3.661, 15.234], [9.934, 0.356, 14.842], [4.955, 1.15, 16.133], [5.502, 4.809, 13.348], [1.202, 3.32, 14.496], [10.02, 4.142, 14.789], [9.599, 5.936, 13.168], [10.568, 2.16, 12.11], [5.536, 2.146, 11.747], [9.256, 2.534, 17.654], [1.952, 0.274, 12.298], [9.371, 4.534, 11.749], [7.963, 0.884, 17.746], [8.177, 7.602, 18.89], [5.872, 6.628, 19.64]]}, "run_times": ["melt and quench of 2 cells with the learned potential PET-MAD, 64 runs (167 atoms): 2,151 to 11,276 s each on 4 vCPUs (AMD EPYC, Intel Xeon).", "r²SCAN relaxation, 127 runs (167 atoms): 520 to 3,984 s each on 16 vCPUs (AMD EPYC, Intel Xeon).", "HSE06 single point, 4 runs (167 atoms): 663 to 1,108 s each on 16 vCPUs (AMD EPYC, Intel Xeon)."]}